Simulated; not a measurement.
{"formula": "Cu6MgO8", "space_group": "Fm-3m", "property": "plasma frequency and Fermi velocity", "method": {"name": "r²SCAN", "program": "The DFT code and BoltzTraP2 26.3.1", "known_error": "In our tests on 28 metals, its plasma frequencies missed the measured ones by 13% in the median and were mostly too high, most of all in the magnets Fe and FeSn, at 1.7 and 2.6 times the measured."}, "notes": ["BoltzTraP2 interpolated the bands from 512 irreducible k-points. The sums over the Fermi surface are at 300 K, without spin–orbit coupling, averaged over magnetic domains. The plasma frequency is Drude's, unscreened. All electrons are taken to have one mean free path λ, which isn't calculated. Correlations that make electrons heavier are left out.", "These are the figures of the magnetic order that is given, and can change much with that order.", "The remaining notes are on the crystal's structure and ground state.", "Without a U, r²SCAN can turn an insulating oxide or halide with moments into a metal.", "r²SCAN can give a metal moments that are too large, or that the real one lacks, and can choose the wrong order."], "caution": "The crystal's structure or ground state is in some doubt; see the notes after the results.", "values": {"plasma_frequency_eV": 1.53, "rms_fermi_velocity_1e5_m_per_s": 2.65, "resistivity_times_mean_free_path_1e-16_ohm_m2": 60.3, "spin_polarisation_of_current_percent": 96}, "structure": {"cell": {"a": 9}, "sites": [["Cu", "24d", 0, 0.25, 0.25], ["Mg", "4a", 0, 0, 0], ["O", "32f", 0.1411, 0.1411, 0.1411]], "relaxed_in": "r²SCAN", "starting_structure": "a calculated one, made by putting other elements into a structure from the Materials Project or the Crystallography Open Database and relaxing it with the learned potential PET-OMat"}, "ground_state": {"method": "r²SCAN", "program": "dft", "energy_above_hull_meV_per_atom": 16, "magnetic_order": "ferrimagnetic", "kind_of_order_is_decided_in_this_method": false}, "notes_on_the_results": {"notes": ["The mean plasma frequency is 1.51 eV for the majority spin and 0.23 eV for the minority spin, which add in squares. In these sums the two spins have 0.13 and 0.02 states per eV and atom, with root-mean-square velocities of 2.82 and 1.07 × 10⁵ m/s. With one relaxation time, the current's spin polarisation is 96%, in favour of the majority spin.", "The remaining notes are on the crystal's structure and ground state.", "The magnetic order is undecided, since the lowest states are too close to rank with confidence.", "In its magnetic order, a distortion strains the crystal by up to 0.7% and shifts atoms by up to 0.03 Å, which is averaged out in the structure that is given."]}, "run_times": {"this_property": ["r²SCAN single point with band energies, 5 runs (15 atoms, 8×8×8 k-mesh, spin-polarised): from 20 s (bands at 71 k-points) to 47 s (bands at 512 k-points) on 16 vCPUs (AMD EPYC), summing to 2.8 min.", "BoltzTraP2, band interpolation and Boltzmann transport, 3 runs (15 atoms): from 5 s (7 bands, 71 irreducible k-points) to 6 s (7 bands, 512 irreducible k-points) on 4 vCPUs (Intel Xeon), summing to 16 s.", "Together these used 46 vCPU-minutes."]}}